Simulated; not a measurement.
{"formula": "Mg2PdAu6", "space_group": "C2/m", "property": "plasma frequency and Fermi velocity", "method": {"name": "r²SCAN", "program": "The DFT code and BoltzTraP2 26.3.1", "known_error": "In our tests on 28 metals, its plasma frequencies missed the measured ones by 13% in the median and were mostly too high, most of all in the magnets Fe and FeSn, at 1.7 and 2.6 times the measured."}, "notes": ["BoltzTraP2 interpolated the bands from 1102 irreducible k-points. The sums over the Fermi surface are at 300 K, without spin–orbit coupling. The plasma frequency is Drude's, unscreened. All electrons are taken to have one mean free path λ, which isn't calculated. Correlations that make electrons heavier are left out."], "values": {"plasma_frequency_eV": 6.18, "rms_fermi_velocity_1e5_m_per_s": 9.24, "resistivity_times_mean_free_path_1e-16_ohm_m2": 13.0, "lowest_plasma_frequency_eV": 5.87, "highest_plasma_frequency_eV": 6.67, "resistivity_times_mean_free_path_along_best_axis_1e-16_ohm_m2": 11.8, "resistivity_times_mean_free_path_along_worst_axis_1e-16_ohm_m2": 13.7}, "structure": {"cell": {"a": 12.496, "b": 3.94, "c": 6.569, "beta": 108.63}, "sites": [["Mg", "4i", 0.4434, 0, 0.6845], ["Pd", "2a", 0, 0, 0], ["Au", "4i", 0.1039, 0, 0.6629], ["Au", "4i", 0.2191, 0, 0.3353], ["Au", "4i", 0.3353, 0, 0.9992]], "relaxed_in": "r²SCAN", "starting_structure": "a calculated one from the Alexandria database"}, "ground_state": {"method": "r²SCAN", "program": "dft", "energy_above_hull_meV_per_atom": 29, "magnetic_order": "none"}, "notes_on_the_results": {"notes": ["The plasma frequency is 6.67 eV normal to the ab plane, 5.96 along b and 5.87 along a, with a root mean square of 6.18. On their own k-mesh, these sums have 0.29 states per eV and atom at the Fermi level.", "The resistivity times λ is 11.8 × 10⁻¹⁶ Ω m² normal to the ab plane, 13.5 along a and 13.7 along b, with a harmonic mean of 13.0."]}, "run_times": {"this_property": ["r²SCAN single point with band energies, 5 runs (9 atoms, 288 k-points): from 11 s (bands at 144 k-points) to 23 s (bands at 1,102 k-points) on 16 vCPUs (AMD EPYC), summing to 96 s.", "BoltzTraP2, band interpolation and Boltzmann transport, 3 runs (9 atoms, 5 bands): from 10 s (396 irreducible k-points) to 14 s (1,102 irreducible k-points) on 4 vCPUs (Intel Xeon), summing to 36 s.", "Together these used 28 vCPU-minutes."]}}